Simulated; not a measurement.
{"formula": "La2(SeO3)3", "space_group": "Pnma", "property": "lattice thermal conductivity", "of": {"temperature_K": 600}, "method": {"name": "the phonons' Boltzmann equation with three-phonon, four-phonon and isotope scattering, and wave-like tunnelling between branches, on forces from r²SCAN", "program": "The DFT code, phono3py 4.13 and FourPhonon 1.3, with our own scripts for the force constants", "known_error": "In our tests near 300 K, some in PBEsol, crystals that were too anharmonic for this method or had imaginary modes came out at 0.3 to 4 times the measured value."}, "notes": ["An element's sites are numbered in the order in which the structure lists them.", "Wavevectors q are in the reciprocal axes of the conventional cell.", "The remaining notes are on the crystal's structure and ground state.", "The gap in r²SCAN is typically 20 to 30% too narrow, by our tests."], "caution": "Some of these results are doubtful; see the notes after them.", "structure": {"cell": {"a": 8.476, "b": 14.327, "c": 7.1}, "sites": [["La", "8d", 0.1987, 0.0639, 0.1813], ["Se", "4c", 0.4572, 0.25, 0.408], ["Se", "8d", 0.0478, 0.1245, 0.68], ["O", "4c", 0.1565, 0.25, 0.0682], ["O", "8d", 0.0572, 0.6557, 0.7618], ["O", "8d", 0.0745, 0.0403, 0.8508], ["O", "8d", 0.1149, 0.575, 0.413], ["O", "8d", 0.2004, 0.0974, 0.534]], "relaxed_in": "r²SCAN", "starting_structure": "a measured one from the Crystallography Open Database"}, "values": {"conductivity_W_per_m_K": null}, "ground_state": {"method": "r²SCAN", "program": "dft", "energy_above_hull_meV_per_atom": 0, "magnetic_order": "none"}, "notes_on_the_results": {"notes": ["The conductivity isn't settled, since at 600 K the calculated widths of its phonons are on average 10.5% of their frequencies, and we trust this perturbation theory only up to 8%. Without four-phonon scattering, whose calculated rates are unsure once they are so high, the mean width would be 6.6%. The fitted force constants give no imaginary phonon.", "The solution itself came to 0.79 W/(m K), as a mean over directions. That and the figures below may be far off, and count as no values. In our tests, crystals that were too anharmonic mostly came out at 0.4 to 0.9 times their measured conductivities, but CuI at 4 times. The force constants were fitted to the forces in 36 randomly displaced supercells, with Born charges found by perturbation theory with r²SCAN.", "By direction, the solution came to 0.86 W/(m K) along a, 0.70 along b and 0.83 along c.", "The heat capacity is 2.49 MJ/(m³ K). In displacements as large as classical thermal motion's, the cubic forces are 21% of the harmonic ones. The strongest bonds set that figure, which says little of a loosely held atom. Over all the modes, most of which carry little heat, the phonons' widths are on average 10.5% of their frequencies, and would be 6.6% without four-phonon scattering. Four-phonon collisions make 22% of the scattering of those that carry the heat.", "Half of the heat is carried by phonons below 38 cm⁻¹, and nine tenths below 358, in a spectrum that reaches 859 and whose widest gap runs from 494 to 663. Half is carried by free paths of over 5.0 nm, in modes that hold 0.48% of the heat capacity. Half is carried by phonons that are faster than 2.0 km/s, and half by those that live longer than 1.8 ps. These medians follow whichever modes still carry the heat, so more scattering can raise them.", "By frequency, in steps of 50 cm⁻¹ from zero, the shares of the heat are 68, 13, 5, 3, 1, 0, 0, 2, 3 and 2%, with 4% above 500. By branch, counted from the lowest at each wavevector, the first 6 carry 21, 21, 6, 12, 9 and 1%, and the other 162 together 29%.", "These are the 8 modes with the largest shares of the heat on this mesh of 75 wavevectors, each with its number of equivalent wavevectors, its frequency, speed and lifetime, and their joint share: branch 4 at q = (1/5, 0, 0), ×2, 36 cm⁻¹, 4.3 km/s, 4.6 ps, 6.2%; branch 2 at q = (0, 0, 1/5), ×2, 25 cm⁻¹, 2.6 km/s, 6.8 ps, 4.3%; branch 2 at q = (1/5, 0, 0), ×2, 22 cm⁻¹, 2.7 km/s, 7.4 ps, 3.8%; branch 5 at q = (0, 1/3, 0), ×2, 32 cm⁻¹, 3.7 km/s, 3.2 ps, 3.3%; branch 1 at q = (0, 1/3, 0), ×2, 13 cm⁻¹, 1.6 km/s, 16 ps, 3.2%; branch 1 at q = (1/5, 1/3, 0), ×4, 25 cm⁻¹, 2.3 km/s, 4.5 ps, 3.2%; branch 2 at q = (1/5, 1/3, 1/5), ×8, 37 cm⁻¹, 2.4 km/s, 2.2 ps, 3.1%; branch 2 at q = (1/5, 0, 1/5), ×4, 33 cm⁻¹, 2.6 km/s, 3.1 ps, 3.0%. The modes nearest Γ also stand for the longer waves that the mesh misses, so their shares, and those of the lowest frequencies, depend on the mesh. The four-phonon rates are sampled at random, so the lifetime and share of a mode that is scattered mostly that way can be far off.", "It would be 13% higher without four-phonon scattering, the same with one isotope of each element, and the same by relaxation times. Tunnelling between modes gives 62% of it, or 0.50 W/(m K), which is left out of the shares of the heat above. Our own correction for the longest sound waves, which phono3py's mesh samples poorly, gives 8% of the conductivity. In grains of 100 nm, whose walls scatter every phonon, it is 0.77 W/(m K), or 97% as much. That includes 0.50 W/(m K) of tunnelling, which was calculated again with the walls' scattering added to the modes' widths. Of the heat in those grains, tunnelling aside, half is carried below 41 cm⁻¹ and nine tenths below 371, and the lowest three branches carry 47%. With tunnelling, the conductivity within such a grain is 0.83 W/(m K) along a, 0.68 along b and 0.80 along c. Tunnelling isn't calculated again for the mean values without four-phonon scattering and with one isotope of each element, but is held at 0.50 W/(m K).", "By the fitted force constants, the lowest optical mode at Γ is 30 cm⁻¹, moving the atoms mostly along c, with 49% of its kinetic energy on La, 33% on Se (31% on Se2) and 19% on O; and the lowest mode of the waves that double the cell, at q = (0, 1/2, 0), is 19 cm⁻¹, moving the atoms mostly along c, with 45% of its kinetic energy on La, 35% on Se (26% on Se2) and 21% on O. Under 40 cm⁻¹ the fit can be off by tens of cm⁻¹, and can hide a weak instability. A mode can be low because its atoms are heavy, so these shares needn't show which atom is held most loosely.", "At 600 K its phonons are strongly damped. Heat then also shifts their frequencies, which is left out, and can change the value by a third or more.", "A separate calculation of its harmonic spectrum, by frozen waves, found no imaginary mode at its own wavevectors.", "The remaining notes are on the crystal's structure and ground state.", "Learned potentials relaxed some other structures of this formula and put them higher, and DFT didn't calculate them, so one may still be lower."]}, "run_times": {"this_property": ["Drawing of randomly displaced supercells: 4 s on 4 vCPUs (Intel Xeon).", "r²SCAN single point, 40 runs: from 18 s (168 atoms, 2 k-points) to 90 s (280 atoms, 2 k-points) on 16 vCPUs (AMD EPYC), summing to 28 min.", "r²SCAN DFPT permittivity and Born charges with their ground state (56 atoms, 12 k-points, further k-points of its own for the field's response): 57 s on 16 vCPUs (AMD EPYC).", "phono3py and FourPhonon, phonon Boltzmann transport with three-phonon scattering and randomly sampled four-phonon processes, after a fit of force constants to given forces (56 atoms, 75 three-phonon q-points): 11 min on 16 vCPUs (AMD EPYC).", "Together these used 11 vCPU-hours."]}}